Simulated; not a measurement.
{"series": "Wet etching of SiF₃–NHSiH₃, with no further water molecules", "what_changes": "the etchant", "about": "These values are gathered from the members' own records, and the series may have further members that aren't given here. A pair of members is compared in the methods that have both. The methods disagree on it if two put it in opposite orders, each by more than any stated margin, and it's otherwise too close to tell if one is within that margin. Signs are counted likewise. A percentage is null where the mean size is within the margin. Agreement between methods doesn't show that they're right.", "quantities": [{"quantity": "the free-energy barrier at 25 °C, in kJ/mol, as the largest rise from the separate reactants, their complex or an intermediate", "methods_and_checks": ["Each cluster is a free molecule, whose name gives the bond that breaks after a dash, or as atoms 1 and 2 of its SMILES, and one step's rate isn't a film's etch rate. The functionals' values are def2-TZVPD single points by PySCF 2.15.1, in SMD water unless another continuum is named, on B3LYP-D4's structures, which a learned potential proposed, and with B3LYP-D4's vibrations. Any CCSD(T) is Psi4 1.11's DLPNO, with MP2's correction to the basis limit and ωB97M-V's solvation. The separate reactants are the cluster alone, and the etchant with its waters, each at 1 mol/L but for water, which is pure. Every method's barrier is along the path whose top is the lowest found by ωB97M-V, though it may start from a minimum beside that path, and every method's highest free energy is on that same path, which needn't be the lowest by the other methods. These calculations missed their check against measurements. ωB97M-V's barriers are 13 kJ/mol (17%) off on average for molecules in water, and order 49 of 53 clearly different pairs rightly, but its differences are about as far off as the measured ones are large. Against films' etch rates it's 27 kJ/mol (30%) off for Si, Ge and their compounds, and 44 (54%) too low for metals' oxides. It orders only 24 of 35 clear pairs of films rightly, and wrongly makes nitride faster than silica in dilute HF, and Ge slower than Si in H₂O₂.", {"for": ["OH⁻", "H₃O⁺ (hydrolysis)", "F⁻", "HF₂⁻"], "about": "The continuum alone hydrates a small ion too weakly, so with few waters the separate reactants lie too high, by tens of kJ/mol where there are none, and the levels above them are too low. The barrier can still be much higher, with so little water to carry a proton or hydrate the group that leaves."}, {"for": ["OH⁻", "H₃O⁺ (hydrolysis)"], "about": "Water's own path also runs in such a bath, so a barrier above water's doesn't mean that this etchant slows the step."}], "members": [{"member": "water", "note": "Associative.", "ωB97M-V": 105.2, "PBE0-D3(BJ)": 98.0, "r²SCAN-D4": 93.0, "LC-ωPBE-D3(BJ)": 101.5, "CCSD(T)": 116.0, "ωB97M-V in C-PCM": 103.8}, {"member": "OH⁻", "note": "Associative.", "ωB97M-V": 117.7, "PBE0-D3(BJ)": 107.0, "r²SCAN-D4": 104.5, "LC-ωPBE-D3(BJ)": 115.8, "CCSD(T)": 119.2, "ωB97M-V in C-PCM": 121.8}, {"member": "H₃O⁺ (hydrolysis)", "note": "Associative.", "ωB97M-V": 90.8, "PBE0-D3(BJ)": 91.7, "r²SCAN-D4": 89.7, "LC-ωPBE-D3(BJ)": 97.5, "CCSD(T)": 91.4, "ωB97M-V in C-PCM": 94.7}, {"member": "HF", "note": "Associative.", "ωB97M-V": 82.3, "PBE0-D3(BJ)": 79.2, "r²SCAN-D4": 71.3, "LC-ωPBE-D3(BJ)": 80.5, "CCSD(T)": 92.4, "ωB97M-V in C-PCM": 85.9}, {"member": "F⁻", "note": "Associative. Its record lists a doubt.", "ωB97M-V": 220.0, "PBE0-D3(BJ)": 218.8, "r²SCAN-D4": 213.0, "LC-ωPBE-D3(BJ)": 235.0, "CCSD(T)": 210.7, "ωB97M-V in C-PCM": 216.0}, {"member": "HF₂⁻", "note": "Associative.", "ωB97M-V": 39.3, "PBE0-D3(BJ)": 38.4, "r²SCAN-D4": 32.7, "LC-ωPBE-D3(BJ)": 37.7, "CCSD(T)": 45.7, "ωB97M-V in C-PCM": 42.4}, {"member": "H₃PO₄", "note": "Associative.", "ωB97M-V": 35.9, "PBE0-D3(BJ)": 35.1, "r²SCAN-D4": 34.4, "LC-ωPBE-D3(BJ)": 41.5, "CCSD(T)": 38.2, "ωB97M-V in C-PCM": 36.4}], "agreement": {"margin": 4.0, "all methods": {"on_each_member's_sign": {"agree": 7, "disagree": 0}, "on_each_pair's_order": {"agree": 17, "disagree": 0, "too_close_to_tell": 4}}, "PBE0-D3(BJ) against ωB97M-V": {"on_each_member's_sign": {"agree": 7, "disagree": 0}, "on_each_pair's_order": {"agree": 20, "disagree": 0, "too_close_to_tell": 1}, "mean_difference": -3.29, "mean_absolute_difference_as_percent_of_the_mean_size": 3.6, "mean_absolute_difference_in_changes_between_members_as_percent_of_their_mean_size": 6.8}, "r²SCAN-D4 against ωB97M-V": {"on_each_member's_sign": {"agree": 7, "disagree": 0}, "on_each_pair's_order": {"agree": 19, "disagree": 0, "too_close_to_tell": 2}, "mean_difference": -7.51, "mean_absolute_difference_as_percent_of_the_mean_size": 7.6, "mean_absolute_difference_in_changes_between_members_as_percent_of_their_mean_size": 8.5}, "LC-ωPBE-D3(BJ) against ωB97M-V": {"on_each_member's_sign": {"agree": 7, "disagree": 0}, "on_each_pair's_order": {"agree": 19, "disagree": 0, "too_close_to_tell": 2}, "mean_difference": 2.61, "mean_absolute_difference_as_percent_of_the_mean_size": 5.3, "mean_absolute_difference_in_changes_between_members_as_percent_of_their_mean_size": 11.0}, "CCSD(T) against ωB97M-V": {"on_each_member's_sign": {"agree": 7, "disagree": 0}, "on_each_pair's_order": {"agree": 18, "disagree": 0, "too_close_to_tell": 3}, "mean_difference": 3.2, "mean_absolute_difference_as_percent_of_the_mean_size": 5.9, "mean_absolute_difference_in_changes_between_members_as_percent_of_their_mean_size": 11.5}, "ωB97M-V in C-PCM against ωB97M-V": {"on_each_member's_sign": {"agree": 7, "disagree": 0}, "on_each_pair's_order": {"agree": 20, "disagree": 0, "too_close_to_tell": 1}, "mean_difference": 1.4, "mean_absolute_difference_as_percent_of_the_mean_size": 3.0, "mean_absolute_difference_in_changes_between_members_as_percent_of_their_mean_size": 5.2}}}, {"quantity": "the path's highest free energy above the separate reactants at 25 °C, in kJ/mol", "methods_and_checks": ["Each cluster is a free molecule, whose name gives the bond that breaks after a dash, or as atoms 1 and 2 of its SMILES, and one step's rate isn't a film's etch rate. The functionals' values are def2-TZVPD single points by PySCF 2.15.1, in SMD water unless another continuum is named, on B3LYP-D4's structures, which a learned potential proposed, and with B3LYP-D4's vibrations. Any CCSD(T) is Psi4 1.11's DLPNO, with MP2's correction to the basis limit and ωB97M-V's solvation. The separate reactants are the cluster alone, and the etchant with its waters, each at 1 mol/L but for water, which is pure. Every method's barrier is along the path whose top is the lowest found by ωB97M-V, though it may start from a minimum beside that path, and every method's highest free energy is on that same path, which needn't be the lowest by the other methods. These calculations missed their check against measurements. ωB97M-V's barriers are 13 kJ/mol (17%) off on average for molecules in water, and order 49 of 53 clearly different pairs rightly, but its differences are about as far off as the measured ones are large. Against films' etch rates it's 27 kJ/mol (30%) off for Si, Ge and their compounds, and 44 (54%) too low for metals' oxides. It orders only 24 of 35 clear pairs of films rightly, and wrongly makes nitride faster than silica in dilute HF, and Ge slower than Si in H₂O₂.", {"for": ["OH⁻", "H₃O⁺ (hydrolysis)", "F⁻", "HF₂⁻"], "about": "The continuum alone hydrates a small ion too weakly, so with few waters the separate reactants lie too high, by tens of kJ/mol where there are none, and the levels above them are too low. The barrier can still be much higher, with so little water to carry a proton or hydrate the group that leaves."}, {"for": ["OH⁻", "H₃O⁺ (hydrolysis)"], "about": "Water's own path also runs in such a bath, so a barrier above water's doesn't mean that this etchant slows the step."}], "members": [{"member": "water", "ωB97M-V": 105.2, "PBE0-D3(BJ)": 98.0, "r²SCAN-D4": 93.0, "LC-ωPBE-D3(BJ)": 101.5, "CCSD(T)": 116.0, "ωB97M-V in C-PCM": 103.8}, {"member": "OH⁻", "ωB97M-V": 7.8, "PBE0-D3(BJ)": 7.0, "r²SCAN-D4": 1.2, "LC-ωPBE-D3(BJ)": 12.7, "CCSD(T)": 10.9, "ωB97M-V in C-PCM": -10.6}, {"member": "H₃O⁺ (hydrolysis)", "ωB97M-V": 76.7, "PBE0-D3(BJ)": 76.5, "r²SCAN-D4": 71.8, "LC-ωPBE-D3(BJ)": 80.6, "CCSD(T)": 79.1, "ωB97M-V in C-PCM": 63.3}, {"member": "HF", "ωB97M-V": 82.3, "PBE0-D3(BJ)": 79.2, "r²SCAN-D4": 71.3, "LC-ωPBE-D3(BJ)": 80.5, "CCSD(T)": 92.4, "ωB97M-V in C-PCM": 85.9}, {"member": "F⁻", "ωB97M-V": 104.9, "PBE0-D3(BJ)": 107.8, "r²SCAN-D4": 91.4, "LC-ωPBE-D3(BJ)": 126.5, "CCSD(T)": 94.1, "ωB97M-V in C-PCM": 99.9}, {"member": "HF₂⁻", "ωB97M-V": 14.9, "PBE0-D3(BJ)": 17.0, "r²SCAN-D4": 11.7, "LC-ωPBE-D3(BJ)": 20.0, "CCSD(T)": 16.0, "ωB97M-V in C-PCM": 15.6}, {"member": "H₃PO₄", "ωB97M-V": 30.2, "PBE0-D3(BJ)": 29.7, "r²SCAN-D4": 28.2, "LC-ωPBE-D3(BJ)": 30.2, "CCSD(T)": 38.2, "ωB97M-V in C-PCM": 32.1}], "agreement": {"margin": 4.0, "all methods": {"on_each_member's_sign": {"agree": 6, "disagree": 1}, "on_each_pair's_order": {"agree": 18, "disagree": 1, "too_close_to_tell": 2}}, "PBE0-D3(BJ) against ωB97M-V": {"on_each_member's_sign": {"agree": 7, "disagree": 0}, "on_each_pair's_order": {"agree": 19, "disagree": 0, "too_close_to_tell": 2}, "mean_difference": -0.971, "mean_absolute_difference_as_percent_of_the_mean_size": 4.0, "mean_absolute_difference_in_changes_between_members_as_percent_of_their_mean_size": 7.9}, "r²SCAN-D4 against ωB97M-V": {"on_each_member's_sign": {"agree": 6, "disagree": 0, "too_close_to_tell": 1}, "on_each_pair's_order": {"agree": 19, "disagree": 0, "too_close_to_tell": 2}, "mean_difference": -7.63, "mean_absolute_difference_as_percent_of_the_mean_size": 12.7, "mean_absolute_difference_in_changes_between_members_as_percent_of_their_mean_size": 11.2}, "LC-ωPBE-D3(BJ) against ωB97M-V": {"on_each_member's_sign": {"agree": 7, "disagree": 0}, "on_each_pair's_order": {"agree": 19, "disagree": 0, "too_close_to_tell": 2}, "mean_difference": 4.29, "mean_absolute_difference_as_percent_of_the_mean_size": 9.7, "mean_absolute_difference_in_changes_between_members_as_percent_of_their_mean_size": 18.0}, "CCSD(T) against ωB97M-V": {"on_each_member's_sign": {"agree": 7, "disagree": 0}, "on_each_pair's_order": {"agree": 19, "disagree": 0, "too_close_to_tell": 2}, "mean_difference": 3.53, "mean_absolute_difference_as_percent_of_the_mean_size": 11.0, "mean_absolute_difference_in_changes_between_members_as_percent_of_their_mean_size": 16.9}, "ωB97M-V in C-PCM against ωB97M-V": {"on_each_member's_sign": {"agree": 6, "disagree": 1}, "on_each_pair's_order": {"agree": 20, "disagree": 0, "too_close_to_tell": 1}, "mean_difference": -4.57, "mean_absolute_difference_as_percent_of_the_mean_size": 10.5, "mean_absolute_difference_in_changes_between_members_as_percent_of_their_mean_size": 19.5}}}, {"quantity": "the free energy of the whole reaction with the neutral reagent, between separate molecules with no explicit water at 25 °C, in kJ/mol", "methods_and_checks": ["Each cluster is a free molecule, whose name gives the bond that breaks after a dash, or as atoms 1 and 2 of its SMILES, and one step's rate isn't a film's etch rate. The functionals' values are def2-TZVPD single points by PySCF 2.15.1, in SMD water unless another continuum is named, on B3LYP-D4's structures, which a learned potential proposed, and with B3LYP-D4's vibrations. Any CCSD(T) is Psi4 1.11's DLPNO, with MP2's correction to the basis limit and ωB97M-V's solvation. The separate reactants are the cluster alone, and the etchant with its waters, each at 1 mol/L but for water, which is pure.", "Against eight measured equilibria, ωB97M-V's net reactions are 28 kJ/mol (109%) too favourable for the four in which HF replaces a borate's OH, and 6 (47%) off on average for the rest.", {"for": ["HF"], "about": "Against the NBS tables (Wagman et al., J. Phys. Chem. Ref. Data 11, Suppl. 2, 1982), ωB97M-V in SMD hydrates a lone HF 14 kJ/mol (43%) too weakly, and a water 4 kJ/mol (16%) too strongly, which by itself makes the side with HF too high."}], "members": [{"member": "water", "ωB97M-V": -30.4, "PBE0-D3(BJ)": -28.5, "r²SCAN-D4": -34.3, "LC-ωPBE-D3(BJ)": -26.5, "CCSD(T)": -30.7, "ωB97M-V in C-PCM": -35.9}, {"member": "HF", "ωB97M-V": -42.2, "PBE0-D3(BJ)": -39.2, "r²SCAN-D4": -49.1, "LC-ωPBE-D3(BJ)": -36.0, "CCSD(T)": -45.0, "ωB97M-V in C-PCM": -45.2}, {"member": "H₃PO₄", "ωB97M-V": -6.0, "PBE0-D3(BJ)": -4.5, "r²SCAN-D4": -9.4, "LC-ωPBE-D3(BJ)": -3.5, "CCSD(T)": -8.1, "ωB97M-V in C-PCM": -10.7}], "agreement": {"margin": 4.0, "all methods": {"on_each_member's_sign": {"agree": 2, "disagree": 0, "too_close_to_tell": 1}, "on_each_pair's_order": {"agree": 3, "disagree": 0}}, "PBE0-D3(BJ) against ωB97M-V": {"on_each_member's_sign": {"agree": 3, "disagree": 0}, "on_each_pair's_order": {"agree": 3, "disagree": 0}, "mean_difference": 2.13, "mean_absolute_difference_as_percent_of_the_mean_size": 8.1, "mean_absolute_difference_in_changes_between_members_as_percent_of_their_mean_size": 4.1}, "r²SCAN-D4 against ωB97M-V": {"on_each_member's_sign": {"agree": 3, "disagree": 0}, "on_each_pair's_order": {"agree": 3, "disagree": 0}, "mean_difference": -4.73, "mean_absolute_difference_as_percent_of_the_mean_size": 18.1, "mean_absolute_difference_in_changes_between_members_as_percent_of_their_mean_size": 9.7}, "LC-ωPBE-D3(BJ) against ωB97M-V": {"on_each_member's_sign": {"agree": 2, "disagree": 0, "too_close_to_tell": 1}, "on_each_pair's_order": {"agree": 3, "disagree": 0}, "mean_difference": 4.2, "mean_absolute_difference_as_percent_of_the_mean_size": 16.0, "mean_absolute_difference_in_changes_between_members_as_percent_of_their_mean_size": 10.2}, "CCSD(T) against ωB97M-V": {"on_each_member's_sign": {"agree": 3, "disagree": 0}, "on_each_pair's_order": {"agree": 3, "disagree": 0}, "mean_difference": -1.73, "mean_absolute_difference_as_percent_of_the_mean_size": 6.6, "mean_absolute_difference_in_changes_between_members_as_percent_of_their_mean_size": 6.9}, "ωB97M-V in C-PCM against ωB97M-V": {"on_each_member's_sign": {"agree": 3, "disagree": 0}, "on_each_pair's_order": {"agree": 3, "disagree": 0}, "mean_difference": -4.4, "mean_absolute_difference_as_percent_of_the_mean_size": 16.8, "mean_absolute_difference_in_changes_between_members_as_percent_of_their_mean_size": 6.9}}}]}